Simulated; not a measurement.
{"formula": "LaCoN3", "space_group": "P-1", "property": "orbital make-up of the electronic states", "method": {"name": "r²SCAN, with Löwdin's projections of the states", "program": "our DFT code", "known_error": "In our tests on 61 crystals, our DFT code and VASP agreed within 0.05 eV on a centre and 1 point on a share nine times in ten, but another choice of orbitals often changes a share by 10 to 60% of itself, and typically moves a centre by 0.1 eV, or by 0.3 for an early metal's d and 0.7 for a metal's p."}, "notes": ["Our DFT code projects the states on free atoms' orbitals, made orthogonal by Löwdin's method, and our own script averages over energy, so counts and shares are approximate.", "A shell's centre is the mean energy of the middle 80% of its filled states, over all its element's atoms, and its marks are the means around their 10% and 90% points. Its count includes its share of the bonds, so a formally empty shell has one too.", "What a shell has below the lowest energy that is counted, as in the 2s bands of N, O and F, is left out, so its count can be short.", "Energies are from the valence-band top, and states are counted down to −12 eV. A shell may have gaps between its marks, so its centre is a mean and needn't be a level. Weight in a distant band can pull a mark far out, and the centre too.", "The shares of the highest filled and the lowest empty state are means over any states that are degenerate with them. Those within 0.3 eV can differ, since a flatter band nearby can outweigh that state.", "The rest of the states lies in shells that aren't named, such as most elements' outer s, or in no orbital, as between the atoms. Most metals' empty p shells aren't projected on, so their neighbours' counts and shares take in part of that weight.", "The d shell of La is wide enough to take in part of the neighbours' states, so its weight in the filled states can be too high.", "The f shell of La is empty in the free atom, so its count is mixed in from other states, and its weight in the filled states depends much on the projection.", "r²SCAN puts the empty f levels of La too low, so their share of the lowest empty states can be too high.", "The remaining notes are on the crystal's structure and ground state.", "r²SCAN can choose the wrong magnetic order, or give one to a crystal that really has none.", "r²SCAN puts the magnetic metals Cr, Fe and Co too low in energy beside many of their compounds, so this crystal's energy above the hull may be too high."], "caution": "The crystal's structure or ground state is in some doubt; see the notes after the results.", "values": {"filled_shells": {"La 5d": {"electrons_per_atom": 1.5, "centre_eV": -3.38, "lower_mark_eV": -7.5, "upper_mark_eV": -0.8}, "La 4f": {"electrons_per_atom": 0.2, "centre_eV": -2.27, "lower_mark_eV": -5.6, "upper_mark_eV": -0.2}, "Co 3d": {"electrons_per_atom": 7.5, "centre_eV": -2.02, "lower_mark_eV": -4.8, "upper_mark_eV": -0.6}, "N 2p": {"electrons_per_atom": 3.4, "centre_eV": -5.54, "lower_mark_eV": -8.0, "upper_mark_eV": -1.4}}, "shares_within_0.3_eV_of_the_valence_band_top_percent": {"Co 3d": 62, "N 2p": 24, "La 5d": 9, "La 4f": 4, "the rest": 2}, "shares_within_0.3_eV_of_the_conduction_band_bottom_percent": {"N 2p": 35, "Co 3d": 33, "La 5d": 21, "La 4f": 5, "the rest": 5}, "shares_of_the_highest_filled_state_percent": {"Co 3d": 56, "N 2p": 31, "La 4f": 6, "La 5d": 4, "the rest": 2}, "shares_of_the_lowest_empty_state_percent": {"N 2p": 44, "La 5d": 28, "Co 3d": 19, "La 4f": 3, "the rest": 6}}, "structure": {"cell": {"a": 4.215, "b": 5.41, "c": 7.011, "alpha": 85.77, "beta": 89.04, "gamma": 75.26}, "sites": [["La", "2i", 0.2048, 0.0866, 0.208], ["Co", "2i", 0.3887, 0.4502, 0.8678], ["N", "2i", 0.1789, 0.2005, 0.5727], ["N", "2i", 0.2523, 0.3267, 0.6866], ["N", "2i", 0.3356, 0.7741, 0.9533]], "relaxed_in": "r²SCAN", "starting_structure": "a calculated one from the Alexandria database"}, "ground_state": {"method": "r²SCAN", "program": "our DFT code", "energy_above_hull_meV_per_atom": 36, "magnetic_order": "antiferromagnetic"}, "notes_on_the_results": {"notes": ["The remaining notes are on the crystal's structure and ground state.", "Where a spin is spread over several atoms, as here, the gap in r²SCAN was typically about half of HSE06's in our tests."]}, "run_times": {"this_property": ["Our DFT code, r²SCAN single point with density of states (20 atoms, 100 k-points, 640-point k-mesh for the density of states, spin-polarised): 3.5 min on 16 vCPUs (AMD EPYC)."]}}